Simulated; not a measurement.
{"formula": "Ba2SmMoO6", "space_group": "P-1", "property": "orbital make-up of the electronic states", "method": {"name": "r²SCAN+U (U = 2.7 eV on Mo), with Löwdin's projections of the states", "program": "our DFT code", "known_error": "In our tests on eleven compounds of Cr to Ni, VASP's U, which acts on other orbitals than our DFT code's, gave the d states 1 to 9 points more of the valence edge, in one made the lowest empty state another band's, and moved the d states' centre up by up to 0.4 eV and the anion's p down by up to 0.6 in the five where those were compared, while another choice of orbitals often changes a share by 10 to 60% of itself."}, "notes": ["Our DFT code projects the states on free atoms' orbitals, made orthogonal by Löwdin's method, and our own script averages over energy, so counts and shares are approximate.", "A shell's centre is the mean energy of the middle 80% of its filled states, over all its element's atoms, and its marks are the means around their 10% and 90% points. Its count includes its share of the bonds, so a formally empty shell has one too.", "What a shell has below the lowest energy that is counted, as in the 2s bands of N, O and F, is left out, so its count can be short.", "Energies are from the valence-band top, and states are counted down to −12 eV, or −17 for Ba 5p. A shell may have gaps between its marks, so its centre is a mean and needn't be a level. Weight in a distant band can pull a mark far out, and the centre too.", "The U lowers the filled states of the shell that it acts on and raises the empty ones, so these figures depend on its size.", "The shares of the highest filled and the lowest empty state are means over any states that are degenerate with them. Those within 0.3 eV can differ, since a flatter band nearby can outweigh that state.", "The rest of the states lies in shells that aren't named, such as most elements' outer s, or in no orbital, as between the atoms. Most metals' empty p shells aren't projected on, so their neighbours' counts and shares take in part of that weight.", "The empty d shell of Ba is projected on for the shares, and not for the counts.", "The d shells of Ba and Sm are wide enough to take in part of the neighbours' states, so their weight in the filled states can be too high.", "These states are calculated without spin–orbit coupling, which would split Ba 5p.", "The remaining notes are on the crystal's structure and ground state.", "Sm is calculated as trivalent, with its 4f electrons held in the core, so their moment and levels are left out. Its PAW file is pslibrary's, regenerated with an added f projector that was set by agreement with VASP.", "Sm's empty 4f level may really lie below the conduction band, and narrow the gap.", "The gap in r²SCAN+U may be too narrow, but a U on Mo or W can also open a gap in a crystal that is really a metal.", "r²SCAN+U can choose the wrong magnetic order, or give one to a crystal that really has none.", "A U can give moments to a compound with one d electron that really has none, as it does the metal SrVO₃, and VO₂, whose ions really pair.", "With a U, an order of the d orbitals can distort a crystal far more than it really does."], "caution": "The crystal's structure or ground state is in some doubt; see the notes after the results.", "values": {"filled_shells": {"Ba 5p": {"electrons_per_atom": 5.9, "centre_eV": -12.36, "lower_mark_eV": -12.6, "upper_mark_eV": -11.7}, "Sm 5d": {"electrons_per_atom": 1.3, "centre_eV": -3.81, "lower_mark_eV": -5.6, "upper_mark_eV": -2.3}, "Mo 4d": {"electrons_per_atom": 3.4, "centre_eV": -4.78, "lower_mark_eV": -5.8, "upper_mark_eV": -1.0}, "O 2p": {"electrons_per_atom": 5.0, "centre_eV": -3.3, "lower_mark_eV": -5.2, "upper_mark_eV": -2.0}}, "shares_within_0.3_eV_of_the_valence_band_top_percent": {"Mo 4d": 46, "O 2p": 42, "Ba 5d": 5, "Sm 5d": 4, "the rest": 3}, "shares_within_0.3_eV_of_the_conduction_band_bottom_percent": {"Mo 4d": 63, "O 2p": 15, "Sm 5d": 14, "Ba 5d": 6, "the rest": 3}, "shares_of_the_highest_filled_state_percent": {"Mo 4d": 46, "O 2p": 44, "Ba 5d": 5, "the rest": 5}, "shares_of_the_lowest_empty_state_percent": {"Mo 4d": 63, "Sm 5d": 17, "O 2p": 12, "Ba 5d": 6, "the rest": 2}}, "structure": {"cell": {"a": 5.965, "b": 5.98, "c": 6.001, "alpha": 119.13, "beta": 119.23, "gamma": 91.11}, "sites": [["Ba", "2i", 0.2486, 0.7458, 0.4959], ["Sm", "1a", 0, 0, 0], ["Mo", "1e", 0.5, 0.5, 0], ["O", "2i", 0.2303, 0.698, 0.0009], ["O", "2i", 0.2744, 0.278, 0.5314], ["O", "2i", 0.3008, 0.2298, 0.9818]], "relaxed_in": "r²SCAN+U (U = 2.7 eV on Mo)", "starting_structure": "a calculated one from the Materials Project"}, "ground_state": {"method": "r²SCAN+U", "program": "our DFT code", "energy_above_hull_meV_per_atom": 0, "magnetic_order_without_4f_moments": "antiferromagnetic"}, "notes_on_the_results": {"notes": ["The highest energy at which Ba 5p holds most of the states is −12.11 eV, and the next band begins 5.70 eV above that.", "The remaining notes are on the crystal's structure and ground state.", "The crystal's relaxation began in space group I4/m with 10 atoms in the primitive cell, and didn't keep that symmetry.", "The electrons with a U may settle in several states, and this is the lowest that a search found in this cell."]}, "run_times": {"this_property": ["Our DFT code, r²SCAN+U single point with density of states, 2 runs (20 atoms, 100 k-points, 630-point k-mesh for the density of states, spin-polarised): 3.4 to 4.8 min each on 16 vCPUs (AMD EPYC).", "Of these, the runs added for the analysis of the shells (methods run: r²SCAN+U) used 54 vCPU-minutes.", "Of these, the runs added for the analysis of the band edges (methods run: r²SCAN+U) used 77 vCPU-minutes.", "A calculation may also rest on runs that weren't added for it."]}}